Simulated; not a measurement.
{"series": "CH3CH(CH3)CH2CH(CH3)CH3* → CH3CH(CH3)CH2C(CH3)CH3* + H*, on the clean faces of conductors", "what_changes": "the face", "about": "These values are gathered from the members' own records, and the series may have further members that aren't given here. A pair of members is compared in the methods that have both. The methods disagree on it if two put it in opposite orders, each by more than any stated margin, and it's otherwise too close to tell if one is within that margin. Signs are counted likewise. A percentage is null where the mean size is within the margin. Agreement between methods doesn't show that they're right.", "quantities": [{"quantity": "the reaction's energy, in eV", "methods_and_checks": ["Plane-wave PAW DFT. rev-vdW-DF2 made the structures and vibrations, from starts that learned potentials proposed, and r²SCAN+rVV10, optB88-vdW and RPBE are single points on those structures. optB88-vdW is close kin to rev-vdW-DF2, so their agreement shows little, and RPBE has no dispersion, so it binds large fragments too weakly. A star marks what is adsorbed. Each fragment is alone in its cell on a clean face, where a film that grows is crowded and rough. Energies are electronic, with no zero-point energy unless they say so. Against 9 binding energies of H, O and small molecules on Ru, Rh and Ir, derived from measurements, the mean absolute error was 0.33 eV (29% of the mean size) in rev-vdW-DF2, 0.49 (43%) in r²SCAN+rVV10, 0.33 (29%) in optB88-vdW and 0.29 (25%) in RPBE. In rev-vdW-DF2, all of them were too strong. RPBE's error is mostly that of NH₃ and two alkanes, which it binds too weakly or not at all. In rev-vdW-DF2, 7 differences between them of over 0.2 eV (0.61 on average) were 25% off, and 100% had the right sign. So rev-vdW-DF2 missed our pass mark (0.2 eV and 25%, with differences under 50% off and 85% right in sign). Trends between faces are barely tested. No measured case had a halogen, a precursor or a large ligand, or was on Mo or a compound."], "members": [{"member": "Ru(0001)", "rev-vdW-DF2": 0.07, "r²SCAN+rVV10": -0.08, "optB88-vdW": 0.23, "RPBE": 0.68}, {"member": "Ru(10-11)", "rev-vdW-DF2": -0.07, "r²SCAN+rVV10": -0.13, "optB88-vdW": 0.03, "RPBE": 0.45}, {"member": "Ru(10-15)", "rev-vdW-DF2": -0.17, "r²SCAN+rVV10": -0.24, "optB88-vdW": -0.07, "RPBE": 0.19}], "agreement": {"margin": 0.05, "all methods but RPBE": {"on_each_member's_sign": {"agree": 1, "disagree": 1, "too_close_to_tell": 1}, "on_each_pair's_order": {"agree": 2, "disagree": 0, "too_close_to_tell": 1}}, "all methods": {"on_each_member's_sign": {"agree": 0, "disagree": 3}, "on_each_pair's_order": {"agree": 2, "disagree": 0, "too_close_to_tell": 1}}, "r²SCAN+rVV10 against rev-vdW-DF2": {"on_each_member's_sign": {"agree": 2, "disagree": 1}, "on_each_pair's_order": {"agree": 2, "disagree": 0, "too_close_to_tell": 1}, "mean_difference": -0.0933, "mean_absolute_difference_as_percent_of_the_mean_size": 90.3, "mean_absolute_difference_in_changes_between_members_as_percent_of_their_mean_size": 37.5}, "optB88-vdW against rev-vdW-DF2": {"on_each_member's_sign": {"agree": 2, "disagree": 0, "too_close_to_tell": 1}, "on_each_pair's_order": {"agree": 3, "disagree": 0}, "mean_difference": 0.12, "mean_absolute_difference_as_percent_of_the_mean_size": 116.1, "mean_absolute_difference_in_changes_between_members_as_percent_of_their_mean_size": 25.0}, "RPBE against rev-vdW-DF2": {"on_each_member's_sign": {"agree": 1, "disagree": 2}, "on_each_pair's_order": {"agree": 3, "disagree": 0}, "mean_difference": 0.497, "mean_absolute_difference_as_percent_of_the_mean_size": 480.6, "mean_absolute_difference_in_changes_between_members_as_percent_of_their_mean_size": 104.2}}}, {"quantity": "the barrier, as the rise from the reactants to the highest of them, the top and the products, in eV", "methods_and_checks": ["Plane-wave PAW DFT. rev-vdW-DF2 made the structures and vibrations, from starts that learned potentials proposed, and r²SCAN+rVV10, optB88-vdW and RPBE are single points on those structures. optB88-vdW is close kin to rev-vdW-DF2, so their agreement shows little, and RPBE has no dispersion, so it binds large fragments too weakly. A star marks what is adsorbed. Each fragment is alone in its cell on a clean face, where a film that grows is crowded and rough. Energies are electronic, with no zero-point energy unless they say so. Against 15 barriers of small molecules on Ru, Rh, Ir and NiAl, derived from measurements (three are those of functionals that match molecular beams, one of them RPBE), the mean absolute error was 0.41 eV (46% of the mean size) in rev-vdW-DF2, 0.50 (55%) in r²SCAN+rVV10, 0.35 (39%) in optB88-vdW and 0.16 (18%) in RPBE. On average rev-vdW-DF2 put the 7 from the gas 0.56 eV (77%) too low, the 5 splittings on the surface 0.29 eV (31%) too low and the 3 recombinations 0.28 eV (22%) too high. In rev-vdW-DF2, 29 differences between them of over 0.2 eV (0.87 on average) were 58% off, and 86% had the right sign. So rev-vdW-DF2 missed our pass mark (0.2 eV and 25%, with differences under 50% off and 85% right in sign). RPBE met it. Trends between faces are barely tested. No measured case had a halogen, a precursor or a large ligand, or was on Mo or a silicide."], "members": [{"member": "Ru(0001)", "rev-vdW-DF2": 0.82, "r²SCAN+rVV10": 0.77, "optB88-vdW": 0.95, "RPBE": 1.28}, {"member": "Ru(10-11)", "rev-vdW-DF2": 0.68, "r²SCAN+rVV10": 0.72, "optB88-vdW": 0.74, "RPBE": 1.07}, {"member": "Ru(10-15)", "rev-vdW-DF2": 0.58, "r²SCAN+rVV10": 0.67, "optB88-vdW": 0.65, "RPBE": 0.87}], "agreement": {"margin": 0.05, "all methods but RPBE": {"on_each_member's_sign": {"agree": 3, "disagree": 0}, "on_each_pair's_order": {"agree": 1, "disagree": 0, "too_close_to_tell": 2}}, "all methods": {"on_each_member's_sign": {"agree": 3, "disagree": 0}, "on_each_pair's_order": {"agree": 1, "disagree": 0, "too_close_to_tell": 2}}, "r²SCAN+rVV10 against rev-vdW-DF2": {"on_each_member's_sign": {"agree": 3, "disagree": 0}, "on_each_pair's_order": {"agree": 1, "disagree": 0, "too_close_to_tell": 2}, "mean_difference": 0.0267, "mean_absolute_difference_as_percent_of_the_mean_size": 8.7, "mean_absolute_difference_in_changes_between_members_as_percent_of_their_mean_size": 58.3}, "optB88-vdW against rev-vdW-DF2": {"on_each_member's_sign": {"agree": 3, "disagree": 0}, "on_each_pair's_order": {"agree": 3, "disagree": 0}, "mean_difference": 0.0867, "mean_absolute_difference_as_percent_of_the_mean_size": 12.5, "mean_absolute_difference_in_changes_between_members_as_percent_of_their_mean_size": 29.2}, "RPBE against rev-vdW-DF2": {"on_each_member's_sign": {"agree": 3, "disagree": 0}, "on_each_pair's_order": {"agree": 3, "disagree": 0}, "mean_difference": 0.38, "mean_absolute_difference_as_percent_of_the_mean_size": 54.8, "mean_absolute_difference_in_changes_between_members_as_percent_of_their_mean_size": 70.8}}}]}